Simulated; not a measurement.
{"formula": "CaPt5As", "space_group": "R-3", "property": "relaxed structure and formation energy", "method": {"name": "r²SCAN", "program": "our DFT code", "known_error": "On alloys and other crystals with few anions or none in our tests, it missed measured formation enthalpies by 0.05 eV per atom and volumes by 1.5% on average. Its competing phases and elements may have used any of our builds. Put on one zero, their energies agreed within 0.13 meV per atom in nine of ten, but about one magnetic run in fifty ended in another state."}, "notes": ["A learned potential took the relaxation's first steps, and DFT finished it. No distortion of lower symmetry was looked for, except any that an order of spins or orbitals brings, so the crystal may be unstable against one.", "The values with spin–orbit coupling rest on a further run, with no atom moved. All the others leave it out. In our tests on six compounds, our DFT code and VASP differed by 0.01 eV per atom on average in the coupling's effect on the formation energy.", "The hull is built from a list of measured and predicted phases of these elements, in the same method. Most of those were relaxed by a learned potential and then loosely by DFT, which in a few left the potential's cell as it was.", "In our tests the cohesive energies of 22 transition metals missed by 0.4 eV per atom on average, and a compound carries its elements' errors in proportion.", "The states at the Fermi level are averaged over about 0.1 eV.", "A label such as Ca1 counts that element's sites, in the structure's order.", "The formation energy is relative to fcc Ca, fcc Pt and black As (not its usual form)."], "values": {"formation_energy_eV_per_atom": -0.598, "energy_above_hull_meV_per_atom": 26, "cohesive_energy_eV_per_atom": 5.36, "band_gap_eV": 0.0, "states_at_fermi_level_per_eV_per_atom": 0.55, "unenhanced_sommerfeld_coefficient_mJ_per_K2_per_mol_of_atoms": 1.3, "density_g_per_cm3": 14.9, "volume_Å3_per_atom": 17.37, "magnetic_order": "none", "formation_energy_with_spin_orbit_eV_per_atom": -0.564, "band_gap_with_spin_orbit_eV": 0.0, "states_at_fermi_level_with_spin_orbit_per_eV_per_atom": 0.56, "dimensions_of_bonding": 3, "is_polar": false, "nearest_neighbours_Å": {"Pt–As": 2.37, "Pt–Pt": 2.73, "Ca–Pt": 3.06}, "neighbours": {"Ca1": "12 Pt (6 at 3.10 and 6 at 3.16 Å)", "Ca2": "12 Pt (6 at 3.06 and 6 at 3.19 Å) and 2 As at 3.12 Å", "Pt1": "9 Pt (3 at 2.73, 3 at 2.78 and 3 at 3.06 Å) and 3 Ca at 3.06 Å [distorted cuboctahedron]", "Pt2": "1 As at 2.37 Å, 3 Pt at 2.76 Å and 3 Ca at 3.10 Å", "Pt3": "1 As at 2.41 Å, 7 Pt at 2.73 to 2.78 Å and 2 Ca at 3.16 and 3.19 Å [1 more As at 3.17 Å]", "As": "4 Pt (1 at 2.37 and 3 at 2.41 Å) and 1 Ca at 3.12 Å"}, "lowest_mixture_of_other_formulas": [{"formula": "CaPt5", "space_group": "P6/mmm", "share_of_atoms": 0.571, "formation_energy_eV_per_atom": -0.589, "structure_is_from": "the Materials Project"}, {"formula": "PtAs2", "space_group": "Pa-3", "share_of_atoms": 0.214, "formation_energy_eV_per_atom": -0.592, "structure_is_from": "the Materials Project"}, {"formula": "Ca2Pt7", "space_group": "R-3m", "share_of_atoms": 0.214, "formation_energy_eV_per_atom": -0.75, "structure_is_by_analogy": true}], "energy_above_that_mixture_meV_per_atom": 26}, "structure": {"cell": {"a": 5.296, "c": 30.024}, "sites": [["Ca", "3a", 0, 0, 0], ["Ca", "3b", 0, 0, 0.5], ["Pt", "6c", 0, 0, 0.1658], ["Pt", "6c", 0, 0, 0.3172], ["Pt", "18f", 0.0013, 0.4253, 0.5753], ["As", "6c", 0, 0, 0.3961]], "relaxed_in": "r²SCAN", "before_relaxation": {"source": "a calculated one, made by putting other elements into a structure from the Materials Project or the Crystallography Open Database and relaxing it with the learned potential PET-OMat", "space_group": "R-3", "cell": {"a": 5.314, "c": 30.497}, "sites": [["Ca", "3a", 0, 0, 0], ["Ca", "3b", 0, 0, 0.5], ["Pt", "6c", 0, 0, 0.1656], ["Pt", "6c", 0, 0, 0.3164], ["Pt", "18f", 0.0013, 0.4294, 0.5749], ["As", "6c", 0, 0, 0.3948]]}}, "notes_on_the_results": {"notes": ["Another structure of this formula, one built by analogy with a form of MgPt₅As, in space group P4/mmm, lies 50 meV per atom above the crystal.", "No lower state came from starting with parallel or opposed spins."]}, "run_times": {"relaxation_and_ground_state": ["The learned potential PET-MAD, first guess at the structure, which DFT may not use (14 atoms): 10 s on 4 vCPUs (AMD EPYC).", "Our DFT code, r²SCAN single point, 3 runs (14 atoms): from 14 s (200 k-points, light settings) to 28 s (49 k-points, spin-polarised) on 4 vCPUs, summing to 68 s.", "Our DFT code, r²SCAN single point, 8 runs: from 8 s (14 atoms, 400 k-points) to 55 s (28 atoms, 100 k-points, spin-polarised, light settings) on 16 vCPUs, summing to 3.1 min.", "Our DFT code, r²SCAN relaxation (14 atoms, 196 k-points, 5 steps): 8 s on 16 vCPUs (AMD EPYC).", "Our DFT code, r²SCAN single point with band energies (14 atoms, 242 k-points, bands at 246 k-points): 48 s on 16 vCPUs (Intel Xeon).", "Our DFT code, r²SCAN single point with density of states (14 atoms, 98 k-points, 784-point k-mesh for the density of states): 21 s on 16 vCPUs (AMD EPYC).", "Our DFT code, r²SCAN+SOC single point with density of states (14 atoms, 98 k-points, 784-point k-mesh for the density of states): 33 s on 16 vCPUs (AMD EPYC).", "Together these used 85 vCPU-minutes."]}}